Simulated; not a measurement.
{"material": "amorphous Ge₀.₇Hf₀.₃O₂ on GaN", "family": "amorphous insulators on GaN and silicon carbide", "design": {"channel": "GaN", "host": "Ge", "guest": "Hf", "share": 0.3, "nitrogen": 0}, "what": "one periodic stack of amorphous Ge₀.₇Hf₀.₃O₂ and GaN(0001), with two interfaces", "formula": "Ga120Hf12Ge28H18N120O89", "method": "Quenched from the melt with the learned potential PET-MAD, and partly relaxed in r²SCAN with the channel's inner planes held. The barriers use this stack's line-up, HSE06 edges for the channel, and dielectric-dependent PBE0 edges for the vibrating glass. The channel is two mirrored halves, whose backs are capped with hydrogen and face each other across a gap.", "check_against_measurements": {"summary": "Barriers for holes were compared with 18 photoemission values from three groups, mostly of simple oxides on GaN. A change of insulator within one group's values was 0.63 eV off, against 1.03 eV for predicting no change, but among the metal oxides alone it was hardly better than predicting no change. Barriers for electrons failed the same check (1.6 eV off, no better than no change), and oxynitrides, the interface's own dipole and the other properties are unchecked.", "properties": {"barrier for holes": {"bar": "missed, with an error in a change of 0.63 eV, where 0.5 was allowed and predicting no change gives 1.03", "least_change_taken_as_resolved": "0.65 eV"}}, "failed": {"barrier for electrons": "an error in a change of 1.63 eV, against a bar of 0.50 and 1.60 for predicting no change"}}, "known_limit": "Against 12 measured cases on GaN and SiC, ten of this method's conduction edges were within about 0.8 eV, as often high as low. MgO's was about 3 eV too low, and that of an oxide of Al and Ti 1.5 eV too high. So a change in the barrier for electrons between insulators was no better than predicting none.", "caveats": ["By our own rule, a cell is partly crystallised if its cations' strongest Bragg peak is over half a perfect crystal's. Glassy ones have 0.15 to 0.4 of it, and some lie between.", "The hybrid's gaps of these glasses can miss those of real films by about 2 eV either way. Silica's is 9.9 eV against a measured 8.9 (Afanas'ev and Stesmans, 2000), and MgO's barriers on GaN are 2.3 eV for holes and 0.1 for electrons, against a measured 1.2 and 2.8 (Supardan and colleagues, 2019)."], "quench_ps": 14.4, "partly_crystallised": false, "strongest_bragg_peak_of_the_cations": 0.385, "barriers_ev": {"electrons": 1.158, "holes": 2.274}, "r2scan_gap_at_one_k_point_ev": 2.219, "largest_force_left_ev_angstrom": 0.097, "structure_from_learned_potential": {"lattice_angstrom": [[9.567, 5.524, 0.0], [-9.567, 5.524, 0.0], [0.0, 0.0, 48.929]], "sites_fractional": [["Ga", 0.0014, 0.5085, 0.5744], ["Ga", 0.173, 0.8337, 0.5734], ["Ga", 0.0099, 0.0031, 0.5731], ["Ga", 0.1576, 0.3271, 0.5727], ["Ga", 0.3393, 0.6677, 0.5751], ["Ga", 0.3351, 0.1688, 0.5721], ["Ga", 0.498, 0.5009, 0.5703], ["Ga", 0.6847, 0.8379, 0.5741], ["Ga", 0.5036, 0.0046, 0.5743], ["Ga", 0.6707, 0.3374, 0.5723], ["Ga", 0.828, 0.6749, 0.5717], ["Ga", 0.8314, 0.1582, 0.5752], ["N", 0.1746, 0.6671, 0.5603], ["N", 0.3352, 0.0025, 0.56], ["N", 0.1705, 0.168, 0.559], ["N", 0.3274, 0.4958, 0.5608], ["N", 0.51, 0.8374, 0.5628], ["N", 0.5016, 0.3346, 0.5595], ["N", 0.659, 0.6646, 0.5577], ["N", 0.8439, 0.0022, 0.5595], ["N", 0.6715, 0.1699, 0.5607], ["N", 0.8341, 0.508, 0.5603], ["N", 0.0049, 0.8326, 0.5602], ["N", 0.9923, 0.3341, 0.5617], ["Ga", 0.1677, 0.6665, 0.5207], ["Ga", 0.3333, 0.0001, 0.5204], ["Ga", 0.167, 0.1664, 0.5198], ["Ga", 0.3317, 0.4996, 0.5205], ["Ga", 0.5016, 0.8339, 0.5216], ["Ga", 0.5001, 0.333, 0.5199], ["Ga", 0.6661, 0.667, 0.519], ["Ga", 0.8347, 0.0004, 0.5202], ["Ga", 0.6676, 0.1668, 0.5208], ["Ga", 0.8337, 0.5012, 0.5205], ["Ga", 0.0012, 0.8335, 0.5205], ["Ga", 0.9979, 0.3332, 0.5212], ["N", 0.0, 0.5, 0.5073], ["N", 0.1667, 0.8333, 0.5073], ["N", 0.0, 0.0, 0.5073], ["N", 0.1667, 0.3333, 0.5073], ["N", 0.3333, 0.6667, 0.5073], ["N", 0.3333, 0.1667, 0.5073], ["N", 0.5, 0.5, 0.5073], ["N", 0.6667, 0.8333, 0.5073], ["N", 0.5, 0.0, 0.5073], ["N", 0.6667, 0.3333, 0.5073], ["N", 0.8333, 0.6667, 0.5073], ["N", 0.8333, 0.1667, 0.5073], ["Ga", 0.0, 0.5, 0.4673], ["Ga", 0.1667, 0.8333, 0.4673], ["Ga", 0.0, 0.0, 0.4673], ["Ga", 0.1667, 0.3333, 0.4673], ["Ga", 0.3333, 0.6667, 0.4673], ["Ga", 0.3333, 0.1667, 0.4673], ["Ga", 0.5, 0.5, 0.4673], ["Ga", 0.6667, 0.8333, 0.4673], ["Ga", 0.5, 0.0, 0.4673], ["Ga", 0.6667, 0.3333, 0.4673], ["Ga", 0.8333, 0.6667, 0.4673], ["Ga", 0.8333, 0.1667, 0.4673], ["N", 0.1667, 0.6667, 0.4542], ["N", 0.3333, 1.0, 0.4542], ["N", 0.1667, 0.1667, 0.4542], ["N", 0.3333, 0.5, 0.4542], ["N", 0.5, 0.8333, 0.4542], ["N", 0.5, 0.3333, 0.4542], ["N", 0.6667, 0.6667, 0.4542], ["N", 0.8333, 1.0, 0.4542], ["N", 0.6667, 0.1667, 0.4542], ["N", 0.8333, 0.5, 0.4542], ["N", 0.0, 0.8333, 0.4542], ["N", 1.0, 0.3333, 0.4542], ["Ga", 0.1667, 0.6667, 0.4142], ["Ga", 0.3333, 1.0, 0.4142], ["Ga", 0.1667, 0.1667, 0.4142], ["Ga", 0.3333, 0.5, 0.4142], ["Ga", 0.5, 0.8333, 0.4142], ["Ga", 0.5, 0.3333, 0.4142], ["Ga", 0.6667, 0.6667, 0.4142], ["Ga", 0.8333, 1.0, 0.4142], ["Ga", 0.6667, 0.1667, 0.4142], ["Ga", 0.8333, 0.5, 0.4142], ["Ga", 0.0, 0.8333, 0.4142], ["Ga", 1.0, 0.3333, 0.4142], ["N", 0.0, 0.5, 0.4011], ["N", 0.1667, 0.8333, 0.4011], ["N", 0.0, 0.0, 0.4011], ["N", 0.1667, 0.3333, 0.4011], ["N", 0.3333, 0.6667, 0.4011], ["N", 0.3333, 0.1667, 0.4011], ["N", 0.5, 0.5, 0.4011], ["N", 0.6667, 0.8333, 0.4011], ["N", 0.5, 0.0, 0.4011], ["N", 0.6667, 0.3333, 0.4011], ["N", 0.8333, 0.6667, 0.4011], ["N", 0.8333, 0.1667, 0.4011], ["Ga", 0.0, 0.5, 0.3611], ["Ga", 0.1667, 0.8333, 0.3611], ["Ga", 0.0, 0.0, 0.3611], ["Ga", 0.1667, 0.3333, 0.3611], ["Ga", 0.3333, 0.6667, 0.3611], ["Ga", 0.3333, 0.1667, 0.3611], ["Ga", 0.5, 0.5, 0.3611], ["Ga", 0.6667, 0.8333, 0.3611], ["Ga", 0.5, 0.0, 0.3611], ["Ga", 0.6667, 0.3333, 0.3611], ["Ga", 0.8333, 0.6667, 0.3611], ["Ga", 0.8333, 0.1667, 0.3611], ["N", 0.1667, 0.6667, 0.348], ["N", 0.3333, 1.0, 0.348], ["N", 0.1667, 0.1667, 0.348], ["N", 0.3333, 0.5, 0.348], ["N", 0.5, 0.8333, 0.348], ["N", 0.5, 0.3333, 0.348], ["N", 0.6667, 0.6667, 0.348], ["N", 0.8333, 1.0, 0.348], ["N", 0.6667, 0.1667, 0.348], ["N", 0.8333, 0.5, 0.348], ["N", 0.0, 0.8333, 0.348], ["N", 1.0, 0.3333, 0.348], ["H", 0.3333, 1.0, 0.3272], ["H", 0.1667, 0.1667, 0.3272], ["H", 0.3333, 0.5, 0.3272], ["H", 0.5, 0.8333, 0.3272], ["H", 0.6667, 0.6667, 0.3272], ["H", 0.6667, 0.1667, 0.3272], ["H", 0.8333, 0.5, 0.3272], ["H", 0.0, 0.8333, 0.3272], ["H", 1.0, 0.3333, 0.3272], ["Ga", 0.0024, 0.5026, 0.9995], ["Ga", 0.1692, 0.8344, 0.9998], ["Ga", 0.9984, 0.998, 0.9995], ["Ga", 0.1742, 0.3387, 0.0037], ["Ga", 0.3332, 0.6669, 0.0018], ["Ga", 0.3316, 0.1664, 0.0007], ["Ga", 0.5002, 0.5002, 0.0006], ["Ga", 0.6645, 0.832, 0.0001], ["Ga", 0.507, 0.0039, 0.0001], ["Ga", 0.664, 0.332, 0.9992], ["Ga", 0.8405, 0.6694, 0.9983], ["Ga", 0.8431, 0.173, 0.9978], ["N", 0.1666, 0.6682, 0.0138], ["N", 0.3379, 0.0025, 0.0125], ["N", 0.1637, 0.1637, 0.0134], ["N", 0.3418, 0.5068, 0.0154], ["N", 0.5022, 0.8349, 0.0141], ["N", 0.4981, 0.3329, 0.0136], ["N", 0.6713, 0.6682, 0.0122], ["N", 0.832, 0.001, 0.0116], ["N", 0.6757, 0.1713, 0.0122], ["N", 0.8326, 0.4998, 0.0119], ["N", 0.0017, 0.8355, 0.0133], ["N", 0.0027, 0.3357, 0.0138], ["Ga", 0.1663, 0.6667, 0.0531], ["Ga", 0.334, 1.0, 0.0526], ["Ga", 0.1661, 0.1654, 0.0533], ["Ga", 0.3354, 0.5017, 0.0542], ["Ga", 0.5005, 0.8336, 0.0533], ["Ga", 0.5, 0.3334, 0.0531], ["Ga", 0.6677, 0.667, 0.0524], ["Ga", 0.8332, 0.0007, 0.0523], ["Ga", 0.6686, 0.1676, 0.0523], ["Ga", 0.8332, 0.5002, 0.0522], ["Ga", 0.9999, 0.8333, 0.0527], ["Ga", 0.9993, 0.3335, 0.0531], ["N", 0.0, 0.5, 0.0662], ["N", 0.1667, 0.8333, 0.0662], ["N", 0.0, 0.0, 0.0662], ["N", 0.1667, 0.3333, 0.0662], ["N", 0.3333, 0.6667, 0.0662], ["N", 0.3333, 0.1667, 0.0662], ["N", 0.5, 0.5, 0.0662], ["N", 0.6667, 0.8333, 0.0662], ["N", 0.5, 0.0, 0.0662], ["N", 0.6667, 0.3333, 0.0662], ["N", 0.8333, 0.6667, 0.0662], ["N", 0.8333, 0.1667, 0.0662], ["Ga", 0.0, 0.5, 0.1062], ["Ga", 0.1667, 0.8333, 0.1062], ["Ga", 0.0, 0.0, 0.1062], ["Ga", 0.1667, 0.3333, 0.1062], ["Ga", 0.3333, 0.6667, 0.1062], ["Ga", 0.3333, 0.1667, 0.1062], ["Ga", 0.5, 0.5, 0.1062], ["Ga", 0.6667, 0.8333, 0.1062], ["Ga", 0.5, 0.0, 0.1062], ["Ga", 0.6667, 0.3333, 0.1062], ["Ga", 0.8333, 0.6667, 0.1062], ["Ga", 0.8333, 0.1667, 0.1062], ["N", 0.1667, 0.6667, 0.1192], ["N", 0.3333, 1.0, 0.1192], ["N", 0.1667, 0.1667, 0.1192], ["N", 0.3333, 0.5, 0.1192], ["N", 0.5, 0.8333, 0.1192], ["N", 0.5, 0.3333, 0.1192], ["N", 0.6667, 0.6667, 0.1192], ["N", 0.8333, 1.0, 0.1192], ["N", 0.6667, 0.1667, 0.1192], ["N", 0.8333, 0.5, 0.1192], ["N", 0.0, 0.8333, 0.1192], ["N", 1.0, 0.3333, 0.1192], ["Ga", 0.1667, 0.6667, 0.1592], ["Ga", 0.3333, 1.0, 0.1592], ["Ga", 0.1667, 0.1667, 0.1592], ["Ga", 0.3333, 0.5, 0.1592], ["Ga", 0.5, 0.8333, 0.1592], ["Ga", 0.5, 0.3333, 0.1592], ["Ga", 0.6667, 0.6667, 0.1592], ["Ga", 0.8333, 1.0, 0.1592], ["Ga", 0.6667, 0.1667, 0.1592], ["Ga", 0.8333, 0.5, 0.1592], ["Ga", 0.0, 0.8333, 0.1592], ["Ga", 1.0, 0.3333, 0.1592], ["N", 0.0, 0.5, 0.1723], ["N", 0.1667, 0.8333, 0.1723], ["N", 0.0, 0.0, 0.1723], ["N", 0.1667, 0.3333, 0.1723], ["N", 0.3333, 0.6667, 0.1723], ["N", 0.3333, 0.1667, 0.1723], ["N", 0.5, 0.5, 0.1723], ["N", 0.6667, 0.8333, 0.1723], ["N", 0.5, 0.0, 0.1723], ["N", 0.6667, 0.3333, 0.1723], ["N", 0.8333, 0.6667, 0.1723], ["N", 0.8333, 0.1667, 0.1723], ["Ga", 0.0, 0.5, 0.2123], ["Ga", 0.1667, 0.8333, 0.2123], ["Ga", 0.0, 0.0, 0.2123], ["Ga", 0.1667, 0.3333, 0.2123], ["Ga", 0.3333, 0.6667, 0.2123], ["Ga", 0.3333, 0.1667, 0.2123], ["Ga", 0.5, 0.5, 0.2123], ["Ga", 0.6667, 0.8333, 0.2123], ["Ga", 0.5, 0.0, 0.2123], ["Ga", 0.6667, 0.3333, 0.2123], ["Ga", 0.8333, 0.6667, 0.2123], ["Ga", 0.8333, 0.1667, 0.2123], ["N", 0.1667, 0.6667, 0.2254], ["N", 0.3333, 1.0, 0.2254], ["N", 0.1667, 0.1667, 0.2254], ["N", 0.3333, 0.5, 0.2254], ["N", 0.5, 0.8333, 0.2254], ["N", 0.5, 0.3333, 0.2254], ["N", 0.6667, 0.6667, 0.2254], ["N", 0.8333, 1.0, 0.2254], ["N", 0.6667, 0.1667, 0.2254], ["N", 0.8333, 0.5, 0.2254], ["N", 0.0, 0.8333, 0.2254], ["N", 1.0, 0.3333, 0.2254], ["H", 0.3333, 1.0, 0.2463], ["H", 0.1667, 0.1667, 0.2463], ["H", 0.3333, 0.5, 0.2463], ["H", 0.5, 0.8333, 0.2463], ["H", 0.6667, 0.6667, 0.2463], ["H", 0.6667, 0.1667, 0.2463], ["H", 0.8333, 0.5, 0.2463], ["H", 0.0, 0.8333, 0.2463], ["H", 1.0, 0.3333, 0.2463], ["Ge", 0.6563, 0.3954, 0.8348], ["Ge", 0.0244, 0.3609, 0.8317], ["O", 0.8858, 0.4985, 0.7648], ["O", 0.3255, 0.9824, 0.6589], ["O", 0.403, 0.2811, 0.9162], ["O", 0.0934, 0.2592, 0.6073], ["O", 0.6109, 0.2939, 0.8028], ["O", 0.3906, 0.5456, 0.7142], ["O", 0.8486, 0.0602, 0.9086], ["O", 0.75, 0.2889, 0.9], ["Ge", 0.7125, 0.2085, 0.8102], ["Ge", 0.7325, 0.4344, 0.8954], ["O", 0.405, 0.5016, 0.7752], ["Hf", 0.1036, 0.4059, 0.944], ["O", 0.1161, 0.7849, 0.8413], ["O", 0.5204, 0.8192, 0.7565], ["Hf", 0.7418, 0.8607, 0.8875], ["O", 0.4428, 0.8332, 0.9164], ["O", 0.8775, 0.4163, 0.6617], ["O", 0.658, 0.5678, 0.7023], ["O", 0.2474, 0.8047, 0.7317], ["Ge", 0.2165, 0.4476, 0.7229], ["O", 0.5925, 0.7033, 0.9066], ["O", 0.1122, 0.2146, 0.9264], ["O", 0.9261, 0.7245, 0.7383], ["O", 0.1521, 0.2796, 0.7366], ["O", 0.8897, 0.3437, 0.8042], ["Hf", 0.0707, 0.6562, 0.7458], ["O", 0.6777, 0.5844, 0.7581], ["O", 0.6351, 0.805, 0.9606], ["O", 0.7941, 0.783, 0.857], ["Ge", 0.4714, 0.0056, 0.6419], ["O", 0.1129, 0.4366, 0.6952], ["O", 0.3437, 0.2379, 0.7693], ["O", 0.158, 0.3765, 0.8087], ["O", 0.1999, 0.8266, 0.6102], ["O", 0.7179, 0.3031, 0.7067], ["Ge", 0.2854, 0.6978, 0.9039], ["O", 0.487, 0.0573, 0.6084], ["O", 0.2635, 0.679, 0.8687], ["O", 0.6007, 0.7737, 0.8138], ["O", 0.6168, 0.4143, 0.8679], ["Hf", 0.6855, 0.67, 0.938], ["O", 0.5795, 0.1776, 0.6591], ["O", 0.3415, 0.6851, 0.9646], ["O", 0.1892, 0.0195, 0.7361], ["O", 0.3735, 0.6667, 0.6122], ["Hf", 0.8062, 0.1806, 0.8747], ["O", 0.91, 0.199, 0.9599], ["O", 0.495, 0.3567, 0.6572], ["Ge", 0.2587, 0.2036, 0.738], ["O", 0.6774, 0.0602, 0.7947], ["O", 0.1762, 0.5245, 0.7526], ["O", 0.4695, 0.0528, 0.7585], ["Ge", 0.2411, 0.1605, 0.9305], ["O", 0.8267, 0.5463, 0.8252], ["O", 0.5274, 0.4981, 0.9624], ["O", 0.275, 0.4081, 0.6448], ["O", 0.6807, 0.9838, 0.8688], ["Hf", 0.722, 0.7024, 0.8223], ["Ge", 0.262, 0.5104, 0.7856], ["Ge", 0.597, 0.1675, 0.7322], ["O", 0.8534, 0.686, 0.9605], ["O", 0.6202, 0.8125, 0.703], ["Ge", 0.4105, 0.5642, 0.6331], ["O", 0.5603, 0.9147, 0.6486], ["O", 0.0479, 0.0028, 0.6103], ["O", 0.5113, 0.5116, 0.61], ["Ge", 0.0277, 0.5184, 0.6809], ["O", 0.2258, 0.5293, 0.9156], ["O", 0.6178, 0.2936, 0.963], ["Hf", 0.3763, 0.1731, 0.6759], ["O", 0.9243, 0.1857, 0.842], ["O", 0.3725, 0.9136, 0.8113], ["O", 0.2219, 0.3844, 0.9685], ["O", 0.8871, 0.5885, 0.8894], ["O", 0.6964, 0.0795, 0.7283], ["O", 0.9623, 0.5575, 0.7109], ["O", 0.8247, 0.9125, 0.651], ["Ge", 0.8224, 0.7653, 0.7595], ["Ge", 0.7466, 0.2542, 0.6734], ["O", 0.9909, 0.5412, 0.6104], ["O", 0.4466, 0.0816, 0.7086], ["Hf", 0.7567, 0.5055, 0.7265], ["Ge", 0.9355, 0.5326, 0.7997], ["Ge", 0.9112, 0.8624, 0.6278], ["O", 0.1954, 0.1427, 0.6589], ["O", 0.7876, 0.7737, 0.6009], ["Ge", 0.6564, 0.905, 0.7337], ["O", 0.5742, 0.4869, 0.8177], ["O", 0.3323, 0.1953, 0.9629], ["Ge", 0.9416, 0.085, 0.9392], ["O", 0.0857, 0.7099, 0.7867], ["O", 0.9927, 0.4119, 0.8652], ["Hf", 0.0347, 0.804, 0.9325], ["O", 0.9512, 0.7423, 0.6419], ["O", 0.8578, 0.8169, 0.9166], ["O", 0.805, 0.9019, 0.7467], ["O", 0.8661, 0.7895, 0.7935], ["Ge", 0.4855, 0.8293, 0.9508], ["O", 0.6111, 0.3291, 0.7472], ["O", 0.7596, 0.0474, 0.6074], ["O", 0.6575, 0.4774, 0.9228], ["Ge", 0.0733, 0.6933, 0.6298], ["Ge", 0.5139, 0.3443, 0.9458], ["Hf", 0.5197, 0.4055, 0.7778], ["Ge", 0.1985, 0.2352, 0.6305], ["Ge", 0.5458, 0.6345, 0.695], ["O", 0.8147, 0.1454, 0.6664], ["Ge", 0.2129, 0.7631, 0.8154], ["O", 0.1376, 0.6578, 0.6604], ["O", 0.3615, 0.2681, 0.7092], ["O", 0.6986, 0.2433, 0.845], ["Hf", 0.5125, 0.8654, 0.7949], ["O", 0.5252, 0.6451, 0.6598], ["O", 0.0156, 0.4957, 0.9627], ["Ge", 0.5194, 0.361, 0.6228], ["O", 0.6636, 0.3673, 0.6092], ["O", 0.3448, 0.2322, 0.6098], ["O", 0.1352, 0.7244, 0.9077], ["O", 0.3111, 0.6762, 0.7989], ["Ge", 0.7422, 0.0072, 0.6425], ["O", 0.153, 0.8401, 0.9634], ["O", 0.1567, 0.9955, 0.9173], ["O", 0.537, 0.9927, 0.9637], ["Ge", 0.3267, 0.9819, 0.7358], ["O", 0.0753, 0.556, 0.8235], ["O", 0.9796, 0.9827, 0.9609], ["Hf", 0.0588, 0.6277, 0.8676]]}, "structure_after_r2scan": {"lattice_angstrom": [[9.567, 5.524, 0.0], [-9.567, 5.524, 0.0], [0.0, 0.0, 48.929]], "sites_fractional": [["Ga", 0.999, 0.5067, 0.5744], ["Ga", 0.1711, 0.8317, 0.5734], ["Ga", 0.0073, 0.0017, 0.573], ["Ga", 0.1548, 0.3255, 0.5722], ["Ga", 0.335, 0.6639, 0.5752], ["Ga", 0.3324, 0.1659, 0.5716], ["Ga", 0.4953, 0.4983, 0.5705], ["Ga", 0.6818, 0.8354, 0.5739], ["Ga", 0.5016, 0.0026, 0.5743], ["Ga", 0.6679, 0.3356, 0.5728], ["Ga", 0.8262, 0.6735, 0.5718], ["Ga", 0.8305, 0.1569, 0.5758], ["N", 0.1718, 0.6653, 0.5603], ["N", 0.3333, 0.0001, 0.5598], ["N", 0.1681, 0.1661, 0.5588], ["N", 0.3257, 0.494, 0.5607], ["N", 0.5068, 0.8342, 0.5631], ["N", 0.4991, 0.3326, 0.5595], ["N", 0.657, 0.6623, 0.5579], ["N", 0.8413, 0.0005, 0.5596], ["N", 0.67, 0.1685, 0.5611], ["N", 0.8314, 0.5063, 0.5606], ["N", 0.0031, 0.8318, 0.5604], ["N", 0.9899, 0.3332, 0.5615], ["Ga", 0.1674, 0.6662, 0.5207], ["Ga", 0.3331, 0.9998, 0.5203], ["Ga", 0.1667, 0.1663, 0.5197], ["Ga", 0.3316, 0.4994, 0.5204], ["Ga", 0.5011, 0.8334, 0.5216], ["Ga", 0.5001, 0.333, 0.5199], ["Ga", 0.6657, 0.6665, 0.519], ["Ga", 0.8346, 0.0006, 0.5202], ["Ga", 0.6677, 0.1669, 0.521], ["Ga", 0.8334, 0.501, 0.5206], ["Ga", 0.0011, 0.8335, 0.5205], ["Ga", 0.9973, 0.3331, 0.5211], ["N", 0.0, 0.5, 0.5073], ["N", 0.1667, 0.8333, 0.5073], ["N", 0.0, 0.0, 0.5073], ["N", 0.1667, 0.3333, 0.5073], ["N", 0.3333, 0.6667, 0.5073], ["N", 0.3333, 0.1667, 0.5073], ["N", 0.5, 0.5, 0.5073], ["N", 0.6667, 0.8333, 0.5073], ["N", 0.5, 0.0, 0.5073], ["N", 0.6667, 0.3333, 0.5073], ["N", 0.8333, 0.6667, 0.5073], ["N", 0.8333, 0.1667, 0.5073], ["Ga", 0.0, 0.5, 0.4673], ["Ga", 0.1667, 0.8333, 0.4673], ["Ga", 0.0, 0.0, 0.4673], ["Ga", 0.1667, 0.3333, 0.4673], ["Ga", 0.3333, 0.6667, 0.4673], ["Ga", 0.3333, 0.1667, 0.4673], ["Ga", 0.5, 0.5, 0.4673], ["Ga", 0.6667, 0.8333, 0.4673], ["Ga", 0.5, 0.0, 0.4673], ["Ga", 0.6667, 0.3333, 0.4673], ["Ga", 0.8333, 0.6667, 0.4673], ["Ga", 0.8333, 0.1667, 0.4673], ["N", 0.1667, 0.6667, 0.4542], ["N", 0.3333, 1.0, 0.4542], ["N", 0.1667, 0.1667, 0.4542], ["N", 0.3333, 0.5, 0.4542], ["N", 0.5, 0.8333, 0.4542], ["N", 0.5, 0.3333, 0.4542], ["N", 0.6667, 0.6667, 0.4542], ["N", 0.8333, 1.0, 0.4542], ["N", 0.6667, 0.1667, 0.4542], ["N", 0.8333, 0.5, 0.4542], ["N", 0.0, 0.8333, 0.4542], ["N", 1.0, 0.3333, 0.4542], ["Ga", 0.1667, 0.6667, 0.4142], ["Ga", 0.3333, 1.0, 0.4142], ["Ga", 0.1667, 0.1667, 0.4142], ["Ga", 0.3333, 0.5, 0.4142], ["Ga", 0.5, 0.8333, 0.4142], ["Ga", 0.5, 0.3333, 0.4142], ["Ga", 0.6667, 0.6667, 0.4142], ["Ga", 0.8333, 1.0, 0.4142], ["Ga", 0.6667, 0.1667, 0.4142], ["Ga", 0.8333, 0.5, 0.4142], ["Ga", 0.0, 0.8333, 0.4142], ["Ga", 1.0, 0.3333, 0.4142], ["N", 0.0, 0.5, 0.4011], ["N", 0.1667, 0.8333, 0.4011], ["N", 0.0, 0.0, 0.4011], ["N", 0.1667, 0.3333, 0.4011], ["N", 0.3333, 0.6667, 0.4011], ["N", 0.3333, 0.1667, 0.4011], ["N", 0.5, 0.5, 0.4011], ["N", 0.6667, 0.8333, 0.4011], ["N", 0.5, 0.0, 0.4011], ["N", 0.6667, 0.3333, 0.4011], ["N", 0.8333, 0.6667, 0.4011], ["N", 0.8333, 0.1667, 0.4011], ["Ga", 0.0, 0.5, 0.3611], ["Ga", 0.1667, 0.8333, 0.3611], ["Ga", 0.0, 0.0, 0.3611], ["Ga", 0.1667, 0.3333, 0.3611], ["Ga", 0.3333, 0.6667, 0.3611], ["Ga", 0.3333, 0.1667, 0.3611], ["Ga", 0.5, 0.5, 0.3611], ["Ga", 0.6667, 0.8333, 0.3611], ["Ga", 0.5, 0.0, 0.3611], ["Ga", 0.6667, 0.3333, 0.3611], ["Ga", 0.8333, 0.6667, 0.3611], ["Ga", 0.8333, 0.1667, 0.3611], ["N", 0.1667, 0.6667, 0.348], ["N", 0.3333, 1.0, 0.348], ["N", 0.1667, 0.1667, 0.348], ["N", 0.3333, 0.5, 0.348], ["N", 0.5, 0.8333, 0.348], ["N", 0.5, 0.3333, 0.348], ["N", 0.6667, 0.6667, 0.348], ["N", 0.8333, 1.0, 0.348], ["N", 0.6667, 0.1667, 0.348], ["N", 0.8333, 0.5, 0.348], ["N", 0.0, 0.8333, 0.348], ["N", 1.0, 0.3333, 0.348], ["H", 0.3333, 1.0, 0.3272], ["H", 0.1667, 0.1667, 0.3272], ["H", 0.3333, 0.5, 0.3272], ["H", 0.5, 0.8333, 0.3272], ["H", 0.6667, 0.6667, 0.3272], ["H", 0.6667, 0.1667, 0.3272], ["H", 0.8333, 0.5, 0.3272], ["H", 0.0, 0.8333, 0.3272], ["H", 1.0, 0.3333, 0.3272], ["Ga", 0.0002, 0.5014, 0.9998], ["Ga", 0.1676, 0.8335, 0.0], ["Ga", 0.9968, 0.997, 0.9995], ["Ga", 0.1726, 0.338, 0.0036], ["Ga", 0.3312, 0.6659, 0.002], ["Ga", 0.3302, 0.1658, 0.0009], ["Ga", 0.4992, 0.4996, 0.0011], ["Ga", 0.6618, 0.8311, 0.0002], ["Ga", 0.5052, 0.0031, 0.0001], ["Ga", 0.6626, 0.3311, 0.9992], ["Ga", 0.8381, 0.6688, 0.9986], ["Ga", 0.8413, 0.1717, 0.9981], ["N", 0.1648, 0.6672, 0.0139], ["N", 0.3365, 0.002, 0.0125], ["N", 0.1624, 0.163, 0.0133], ["N", 0.3401, 0.5057, 0.0153], ["N", 0.5004, 0.8344, 0.0142], ["N", 0.497, 0.3321, 0.0137], ["N", 0.6696, 0.6681, 0.0123], ["N", 0.8307, 0.9997, 0.0116], ["N", 0.6741, 0.1702, 0.0121], ["N", 0.8308, 0.4993, 0.012], ["N", 0.0002, 0.8348, 0.0133], ["N", 0.0013, 0.3345, 0.0138], ["Ga", 0.1661, 0.6666, 0.0532], ["Ga", 0.3338, 1.0, 0.0527], ["Ga", 0.1658, 0.1654, 0.0532], ["Ga", 0.3351, 0.5015, 0.0542], ["Ga", 0.5003, 0.8336, 0.0534], ["Ga", 0.4998, 0.3333, 0.0532], ["Ga", 0.6676, 0.6671, 0.0526], ["Ga", 0.8329, 0.0004, 0.0524], ["Ga", 0.6683, 0.1674, 0.0524], ["Ga", 0.8329, 0.5, 0.0523], ["Ga", 0.9998, 0.8333, 0.0528], ["Ga", 0.9992, 0.3334, 0.0532], ["N", 0.0, 0.5, 0.0662], ["N", 0.1667, 0.8333, 0.0662], ["N", 0.0, 0.0, 0.0662], ["N", 0.1667, 0.3333, 0.0662], ["N", 0.3333, 0.6667, 0.0662], ["N", 0.3333, 0.1667, 0.0662], ["N", 0.5, 0.5, 0.0662], ["N", 0.6667, 0.8333, 0.0662], ["N", 0.5, 0.0, 0.0662], ["N", 0.6667, 0.3333, 0.0662], ["N", 0.8333, 0.6667, 0.0662], ["N", 0.8333, 0.1667, 0.0662], ["Ga", 0.0, 0.5, 0.1062], ["Ga", 0.1667, 0.8333, 0.1062], ["Ga", 0.0, 0.0, 0.1062], ["Ga", 0.1667, 0.3333, 0.1062], ["Ga", 0.3333, 0.6667, 0.1062], ["Ga", 0.3333, 0.1667, 0.1062], ["Ga", 0.5, 0.5, 0.1062], ["Ga", 0.6667, 0.8333, 0.1062], ["Ga", 0.5, 0.0, 0.1062], ["Ga", 0.6667, 0.3333, 0.1062], ["Ga", 0.8333, 0.6667, 0.1062], ["Ga", 0.8333, 0.1667, 0.1062], ["N", 0.1667, 0.6667, 0.1192], ["N", 0.3333, 1.0, 0.1192], ["N", 0.1667, 0.1667, 0.1192], ["N", 0.3333, 0.5, 0.1192], ["N", 0.5, 0.8333, 0.1192], ["N", 0.5, 0.3333, 0.1192], ["N", 0.6667, 0.6667, 0.1192], ["N", 0.8333, 1.0, 0.1192], ["N", 0.6667, 0.1667, 0.1192], ["N", 0.8333, 0.5, 0.1192], ["N", 0.0, 0.8333, 0.1192], ["N", 1.0, 0.3333, 0.1192], ["Ga", 0.1667, 0.6667, 0.1592], ["Ga", 0.3333, 1.0, 0.1592], ["Ga", 0.1667, 0.1667, 0.1592], ["Ga", 0.3333, 0.5, 0.1592], ["Ga", 0.5, 0.8333, 0.1592], ["Ga", 0.5, 0.3333, 0.1592], ["Ga", 0.6667, 0.6667, 0.1592], ["Ga", 0.8333, 1.0, 0.1592], ["Ga", 0.6667, 0.1667, 0.1592], ["Ga", 0.8333, 0.5, 0.1592], ["Ga", 0.0, 0.8333, 0.1592], ["Ga", 1.0, 0.3333, 0.1592], ["N", 0.0, 0.5, 0.1723], ["N", 0.1667, 0.8333, 0.1723], ["N", 0.0, 0.0, 0.1723], ["N", 0.1667, 0.3333, 0.1723], ["N", 0.3333, 0.6667, 0.1723], ["N", 0.3333, 0.1667, 0.1723], ["N", 0.5, 0.5, 0.1723], ["N", 0.6667, 0.8333, 0.1723], ["N", 0.5, 0.0, 0.1723], ["N", 0.6667, 0.3333, 0.1723], ["N", 0.8333, 0.6667, 0.1723], ["N", 0.8333, 0.1667, 0.1723], ["Ga", 0.0, 0.5, 0.2123], ["Ga", 0.1667, 0.8333, 0.2123], ["Ga", 0.0, 0.0, 0.2123], ["Ga", 0.1667, 0.3333, 0.2123], ["Ga", 0.3333, 0.6667, 0.2123], ["Ga", 0.3333, 0.1667, 0.2123], ["Ga", 0.5, 0.5, 0.2123], ["Ga", 0.6667, 0.8333, 0.2123], ["Ga", 0.5, 0.0, 0.2123], ["Ga", 0.6667, 0.3333, 0.2123], ["Ga", 0.8333, 0.6667, 0.2123], ["Ga", 0.8333, 0.1667, 0.2123], ["N", 0.1667, 0.6667, 0.2254], ["N", 0.3333, 1.0, 0.2254], ["N", 0.1667, 0.1667, 0.2254], ["N", 0.3333, 0.5, 0.2254], ["N", 0.5, 0.8333, 0.2254], ["N", 0.5, 0.3333, 0.2254], ["N", 0.6667, 0.6667, 0.2254], ["N", 0.8333, 1.0, 0.2254], ["N", 0.6667, 0.1667, 0.2254], ["N", 0.8333, 0.5, 0.2254], ["N", 0.0, 0.8333, 0.2254], ["N", 1.0, 0.3333, 0.2254], ["H", 0.3333, 1.0, 0.2463], ["H", 0.1667, 0.1667, 0.2463], ["H", 0.3333, 0.5, 0.2463], ["H", 0.5, 0.8333, 0.2463], ["H", 0.6667, 0.6667, 0.2463], ["H", 0.6667, 0.1667, 0.2463], ["H", 0.8333, 0.5, 0.2463], ["H", 0.0, 0.8333, 0.2463], ["H", 1.0, 0.3333, 0.2463], ["Ge", 0.6262, 0.377, 0.8346], ["Ge", 0.9971, 0.3438, 0.831], ["O", 0.8596, 0.4806, 0.7637], ["O", 0.3118, 0.9653, 0.6585], ["O", 0.3993, 0.2811, 0.9166], ["O", 0.0832, 0.2538, 0.6062], ["O", 0.581, 0.2737, 0.8026], ["O", 0.3658, 0.5281, 0.7146], ["O", 0.8433, 0.059, 0.9082], ["O", 0.7274, 0.2779, 0.8998], ["Ge", 0.6848, 0.1913, 0.8105], ["Ge", 0.7128, 0.4245, 0.8944], ["O", 0.3768, 0.483, 0.7751], ["Hf", 0.0949, 0.4008, 0.944], ["O", 0.0909, 0.7686, 0.8408], ["O", 0.4939, 0.8016, 0.7564], ["Hf", 0.7316, 0.8551, 0.8876], ["O", 0.4276, 0.8297, 0.9166], ["O", 0.857, 0.4037, 0.6614], ["O", 0.6325, 0.5523, 0.7026], ["O", 0.2243, 0.7888, 0.7323], ["Ge", 0.1908, 0.4305, 0.7229], ["O", 0.5839, 0.7024, 0.9074], ["O", 0.1074, 0.2113, 0.9263], ["O", 0.8992, 0.7082, 0.7385], ["O", 0.1258, 0.2615, 0.736], ["O", 0.8603, 0.3262, 0.8034], ["Hf", 0.0447, 0.642, 0.7453], ["O", 0.652, 0.566, 0.7585], ["O", 0.6288, 0.8032, 0.9608], ["O", 0.7679, 0.768, 0.8563], ["Ge", 0.4587, 0.992, 0.6415], ["O", 0.0886, 0.4216, 0.6951], ["O", 0.3179, 0.2199, 0.7685], ["O", 0.1308, 0.3599, 0.8083], ["O", 0.1935, 0.8231, 0.6103], ["O", 0.6972, 0.2884, 0.7069], ["Ge", 0.27, 0.6938, 0.9041], ["O", 0.4801, 0.05, 0.6085], ["O", 0.2497, 0.6757, 0.8688], ["O", 0.568, 0.7508, 0.8136], ["O", 0.5925, 0.4031, 0.8678], ["Hf", 0.6793, 0.6682, 0.9382], ["O", 0.5635, 0.1616, 0.6594], ["O", 0.336, 0.682, 0.9648], ["O", 0.1638, 0.001, 0.7359], ["O", 0.3492, 0.6484, 0.6126], ["Hf", 0.7869, 0.1696, 0.8755], ["O", 0.9047, 0.1941, 0.9599], ["O", 0.4795, 0.3396, 0.6574], ["Ge", 0.2323, 0.1853, 0.7373], ["O", 0.6487, 0.0401, 0.7962], ["O", 0.1502, 0.5076, 0.7524], ["O", 0.4464, 0.0375, 0.7584], ["Ge", 0.2378, 0.1597, 0.9307], ["O", 0.7929, 0.5281, 0.823], ["O", 0.5251, 0.4973, 0.9629], ["O", 0.2599, 0.386, 0.6445], ["O", 0.6613, 0.9732, 0.8703], ["Hf", 0.6922, 0.6822, 0.8223], ["Ge", 0.2347, 0.4937, 0.7853], ["Ge", 0.5735, 0.1519, 0.7322], ["O", 0.8486, 0.6874, 0.9608], ["O", 0.5921, 0.7954, 0.7029], ["Ge", 0.3887, 0.5457, 0.6329], ["O", 0.5506, 0.9031, 0.6477], ["O", 0.0437, 0.0051, 0.6109], ["O", 0.4985, 0.5019, 0.6104], ["Ge", 0.0069, 0.5064, 0.6805], ["O", 0.213, 0.5251, 0.9152], ["O", 0.6164, 0.2942, 0.963], ["Hf", 0.3565, 0.1555, 0.6752], ["O", 0.8922, 0.1689, 0.8409], ["O", 0.344, 0.899, 0.8097], ["O", 0.216, 0.3828, 0.9682], ["O", 0.8673, 0.5727, 0.8861], ["O", 0.6717, 0.0629, 0.7286], ["O", 0.939, 0.5453, 0.7102], ["O", 0.8184, 0.9082, 0.6515], ["Ge", 0.7943, 0.7481, 0.7597], ["Ge", 0.7298, 0.2412, 0.6737], ["O", 0.9858, 0.5373, 0.6106], ["O", 0.423, 0.0648, 0.7087], ["Hf", 0.7321, 0.4888, 0.7265], ["Ge", 0.906, 0.5137, 0.799], ["Ge", 0.9066, 0.8605, 0.6283], ["O", 0.1768, 0.1237, 0.6582], ["O", 0.7866, 0.773, 0.6011], ["Ge", 0.6294, 0.8876, 0.7335], ["O", 0.5404, 0.4651, 0.8177], ["O", 0.3299, 0.1953, 0.9631], ["Ge", 0.9368, 0.0819, 0.9388], ["O", 0.056, 0.6921, 0.7863], ["O", 0.9786, 0.3962, 0.8654], ["Hf", 0.0297, 0.8056, 0.9334], ["O", 0.9477, 0.7412, 0.6421], ["O", 0.8515, 0.8147, 0.9162], ["O", 0.7775, 0.8842, 0.7465], ["O", 0.8367, 0.7745, 0.7937], ["Ge", 0.4775, 0.8266, 0.9506], ["O", 0.5853, 0.3125, 0.7468], ["O", 0.7577, 0.0464, 0.608], ["O", 0.6513, 0.4765, 0.9226], ["Ge", 0.0675, 0.6893, 0.63], ["Ge", 0.5103, 0.3434, 0.9462], ["Hf", 0.4921, 0.3868, 0.7778], ["Ge", 0.1786, 0.2124, 0.629], ["Ge", 0.5196, 0.6174, 0.695], ["O", 0.8003, 0.1338, 0.6676], ["Ge", 0.1848, 0.7495, 0.8143], ["O", 0.1222, 0.6479, 0.6611], ["O", 0.3346, 0.2477, 0.7084], ["O", 0.6757, 0.2334, 0.845], ["Hf", 0.4842, 0.8464, 0.7948], ["O", 0.5014, 0.6286, 0.6599], ["O", 0.0095, 0.4913, 0.963], ["Ge", 0.5067, 0.3505, 0.623], ["O", 0.6537, 0.3613, 0.6097], ["O", 0.3341, 0.2203, 0.6094], ["O", 0.1158, 0.7144, 0.9079], ["O", 0.2815, 0.6584, 0.799], ["Ge", 0.7333, 0.0005, 0.6426], ["O", 0.15, 0.8379, 0.9636], ["O", 0.1554, 0.9946, 0.9175], ["O", 0.5304, 0.9903, 0.9635], ["Ge", 0.3032, 0.9662, 0.7359], ["O", 0.0425, 0.5364, 0.8234], ["O", 0.9783, 0.9816, 0.9606], ["Hf", 0.0431, 0.613, 0.8672]]}, "definitions": "The barrier for holes is the channel's valence edge less the insulator's, and that for electrons is the insulator's conduction edge less the channel's. By our own rule, the glass's valence edge passes over one filled level for every 20 anions, which in oxides usually puts it 0.2 to 0.7 eV under the highest, and with nitrogen can put it further. Its conduction edge passes over up to as many empty levels that are spread over fewer than ten atoms.", "run_times": ["r²SCAN and HSE06 on the channel's crystal (4 atoms): 11 s on 16 vCPUs (Intel Xeon).", "melt, quench and vibrations of the glass with PET-MAD, 6 runs (111 atoms): 2,242 to 2,909 s each on 4 vCPUs (AMD EPYC).", "r²SCAN relaxation of the glass in the DFT code, 6 runs (111 atoms): 162 to 898 s each on 16 vCPUs (AMD EPYC).", "levels of the glass in the DFT code, once with HSE06 and twice with dielectric-dependent PBE0, 6 runs (111 atoms): 508 to 974 s each on 16 vCPUs (AMD EPYC).", "melt and quench of the insulator on the channel with PET-MAD, 10 runs (297 atoms): 1,181 to 2,444 s each on 16 vCPUs (AMD EPYC, Intel Xeon).", "r²SCAN relaxation of the stack in the DFT code, 10 runs (387 atoms): 442 to 1,421 s each on 16 vCPUs (AMD EPYC, Intel Xeon)."]}